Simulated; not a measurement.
{"formula": "Ca4PI5", "space_group": "C2/m", "property": "refractive index and optical absorption", "method": {"name": "r²SCAN+rVV10 by independent particles, moved to HSE06's gap, without excitons, local fields, phonons or spin–orbit coupling", "program": "dft", "known_error": "In our tests on 54 crystals with direct gaps over 1.2 eV, it missed the refractive index measured below the gap by 3% on average, while Abbe numbers were about a quarter too high, and absorption near the edge was often only half the measured."}, "notes": ["If p, d or f levels of I form a band edge, spin–orbit coupling mixes them, which can brighten a weak or forbidden transition, though not one that parity forbids, and can shrink the spread between polarisations.", "The onsets share the error of HSE06's gap. In our tests on 150 semiconductors to which it gave 1 to 4 eV, HSE06 missed the measured gap by 0.3 eV on average, and was up to about 1 eV too narrow in ionic ones.", "Coordinates of k are in the reciprocal axes of the conventional cell.", "The remaining notes are on the crystal's structure and ground state.", "The gap of a halide in r²SCAN+rVV10 is typically 25 to 35% too narrow, by our tests."], "values": {"refractive_index_at_long_wavelengths": 2.1, "electronic_permittivity": 4.41, "refractive_index_at_589_nm": 2.21, "refractive_index_at_589_nm_by_polarisation": {"perpendicular to the ab plane": 2.19, "along a": 2.21, "along b": 2.22}, "birefringence_at_long_wavelengths": 0.012, "birefringence_at_589_nm": 0.025, "abbe_number": 13, "onset_of_direct_absorption_at_1_per_μm_eV": 2.99, "onset_above_band_gap_eV": 0.08, "onset_of_direct_absorption_at_10_per_μm_eV": 3.58, "direct_absorption_at_589_nm_per_μm": 0, "efficiency_of_an_ideal_solar_cell_0.5_μm_thick_by_direct_absorption_percent": 4.4}, "structure": {"cell": {"a": 19.142, "b": 4.345, "c": 8.679, "beta": 103.62}, "sites": [["Ca", "4i", 0.1528, 0, 0.0838], ["Ca", "4i", 0.4982, 0, 0.7778], ["P", "2a", 0, 0, 0], ["I", "2c", 0, 0, 0.5], ["I", "4i", 0.3301, 0, 0.1692], ["I", "4i", 0.331, 0, 0.6575]], "relaxed_in": "r²SCAN+rVV10", "starting_structure": "a calculated one from the Alexandria database"}, "ground_state": {"method": "r²SCAN+rVV10", "program": "dft", "energy_above_hull_meV_per_atom": 9, "magnetic_order": "none"}, "notes_on_the_results": {"notes": ["Every transition is moved up by 0.51 eV, which makes the least direct gap 2.97 eV, as in HSE06. The band gap in HSE06 is 2.90 eV, and without phonons nothing is absorbed between the two.", "The transition across r²SCAN+rVV10's least direct gap, at the zone-boundary point k = (1, 0, 0), is weak: its Kane energy 2|p|²/m is 0.78 eV, as a mean over polarisations. The first transition at that point whose mean Kane energy is 1 eV or more lies 1.85 eV higher.", "Some polarisation reaches 1 per μm at 2.97 eV, and at 3.24 eV all of them do, a spread of 0.27 eV. The first polarisation lies along b and the last perpendicular to the bc plane, 90° apart.", "Up to 10 eV, the mean ε₂, smoothed by 0.1 eV, has peaks of 2.9 at 4.2 eV, 5.0 at 5.4 eV and 7.5 at 7.2 eV.", "Sunlight (AM1.5G) offers 2.4 mA/cm² above the band gap of 2.90 eV, of which a film 500 nm thick on a mirror, with no reflection at its front, absorbs 1.9 by direct transitions. With only the radiative loss of a perfect absorber with that gap, a film's efficiency would be 4.4%."]}, "run_times": {"this_property": ["HSE06 single point with band energies (10 atoms, 36 k-points, bands at 6 k-points): 24 s on 16 vCPUs (AMD EPYC).", "r²SCAN+rVV10 single point with independent-particle optics (10 atoms, 60 k-points, 30-point k-mesh for the optics, 145 bands, k·p interpolation between the k-points): 1.8 min on 4 vCPUs (AMD EPYC).", "r²SCAN+rVV10 single point with independent-particle optics (10 atoms, 60 k-points, 1 k-point for the optics, 41 empty bands): 47 s on 4 vCPUs (AMD EPYC).", "Together these used 17 vCPU-minutes."]}}